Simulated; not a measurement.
{"formula": "Ti6FeNi5", "space_group": "P2/m", "property": "Bader charges", "method": {"name": "r²SCAN, with Bader's analysis of the density", "program": "our DFT code", "known_error": "In our tests on over 100 crystals, our DFT code's and VASP's mean charges of an element differed by 0.01 e in the median, and by about 0.3 e at most, in perchlorates, where our DFT code's match a calculation with all the electrons."}, "notes": ["Sites are numbered by element in the order of the structure's list, and are given only where an element's atoms differ by 0.05 e or more.", "A Bader charge is not an oxidation state: in a salt it's usually smaller, and in an alloy it also counts how the atoms share the space.", "Our own script averages the atoms' charges, and gives any maximum of the density on a bond between two like atoms of a non-metal or metalloid to those atoms.", "Electrons between the atoms, as in an electride, count as an atom's unless the density has a maximum there.", "The remaining notes are on the crystal's structure and ground state.", "r²SCAN puts the magnetic metals Cr, Fe and Co too low in energy beside many of their compounds, so one that has been made can seem unstable, most of all where that element is among its competing phases.", "r²SCAN can give a metal moments that are too large, or that the real one lacks, and can choose the wrong order."], "caution": "The crystal's structure or ground state is in some doubt; see the notes after the results.", "values": {"mean_charges_e": {"Ti": 1.29, "Fe": -1.17, "Ni": -1.32}, "charges_of_unlike_sites_e": {"Ni1": -1.25, "Ni2": -1.34, "Ni3": -1.33}, "mean_basin_volumes_Å3": {"Ti": 10.2, "Fe": 16.6, "Ni": 16.5}}, "structure": {"cell": {"a": 4.36, "b": 5.838, "c": 6.591, "beta": 107.38}, "sites": [["Ti", "2i", 0, 0.2482, 0], ["Ti", "4o", 0.3593, 0.2484, 0.662], ["Fe", "1d", 0.5, 0, 0], ["Ni", "1e", 0.5, 0.5, 0], ["Ni", "2m", 0.1026, 0, 0.3236], ["Ni", "2n", 0.0994, 0.5, 0.3205]], "relaxed_in": "r²SCAN", "starting_structure": "a calculated one from the Alexandria database"}, "ground_state": {"method": "r²SCAN", "program": "our DFT code", "energy_above_hull_meV_per_atom": 50, "magnetic_order": "ferrimagnetic", "kind_of_order_is_decided_in_this_method": false}, "notes_on_the_results": {"notes": ["The remaining notes are on the crystal's structure and ground state.", "The magnetic order is undecided, since the lowest states are too close to rank with confidence."]}, "run_times": {"this_property": ["Our DFT code, r²SCAN single point with Bader charges (12 atoms, 576 k-points, spin-polarised): 6.4 min on 16 vCPUs (Intel Xeon)."]}}